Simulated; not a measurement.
{"formula": "YMgCu2", "space_group": "Fm-3m", "property": "relaxed structure and formation energy", "method": {"name": "r²SCAN", "program": "dft", "known_error": "On alloys and other crystals with few anions or none in our tests, it missed measured formation enthalpies by 0.05 eV per atom and volumes by 1.5% on average. Its competing phases and elements may have used any of our builds. Put on one zero, their energies agreed within 0.13 meV per atom in nine of ten, but about one magnetic run in fifty ended in another state."}, "notes": ["A learned potential took the relaxation's first steps, and DFT finished it. No distortion of lower symmetry was looked for, except any that an order of spins or orbitals brings, so the crystal may be unstable against one.", "The hull is built from a list of measured and predicted phases of these elements, in the same method. Most of those were relaxed by a learned potential and then loosely by DFT, which in a few left the potential's cell as it was.", "In our tests the cohesive energies of 22 transition metals missed by 0.4 eV per atom on average, and a compound carries its elements' errors in proportion.", "The states at the Fermi level are averaged over about 0.1 eV.", "The formation energy is relative to hcp Y (ferromagnetic in r²SCAN, unlike the real metal; the moments lower that metal by about 40 meV per Y atom), hcp Mg and fcc Cu."], "structure": {"cell": {"a": 6.618}, "sites": [["Y", "4a", 0, 0, 0], ["Mg", "4b", 0.5, 0.5, 0.5], ["Cu", "8c", 0.25, 0.25, 0.25]], "relaxed_in": "r²SCAN", "before_relaxation": {"source": "a calculated one from the Alexandria database", "space_group": "Fm-3m", "cell": {"a": 6.66}, "sites": [["Y", "4a", 0, 0, 0], ["Mg", "4b", 0.5, 0.5, 0.5], ["Cu", "8c", 0.25, 0.25, 0.25]]}}, "values": {"formation_energy_eV_per_atom": -0.174, "energy_above_hull_meV_per_atom": 41, "cohesive_energy_eV_per_atom": 3.58, "band_gap_eV": 0.0, "states_at_fermi_level_per_eV_per_atom": 0.71, "unenhanced_sommerfeld_coefficient_mJ_per_K2_per_mol_of_atoms": 1.67, "density_g_per_cm3": 5.51, "volume_Å3_per_atom": 18.12, "magnetic_order": "none", "dimensions_of_bonding": 3, "is_polar": false, "nearest_neighbours_Å": {"Mg–Cu": 2.87, "Y–Cu": 2.87}, "neighbours": {"Y": "8 Cu at 2.87 Å and 6 Mg at 3.31 Å", "Mg": "8 Cu at 2.87 Å and 6 Y at 3.31 Å", "Cu": "4 Y at 2.87 Å, 4 Mg at 2.87 Å and 6 Cu at 3.31 Å"}, "lowest_mixture_of_other_formulas": [{"formula": "YMgCu4", "space_group": "F-43m", "share_of_atoms": 0.5, "formation_energy_eV_per_atom": -0.224, "structure_is_from": "the Materials Project"}, {"formula": "Y2MgCu2", "space_group": "P4/mbm", "share_of_atoms": 0.318, "formation_energy_eV_per_atom": -0.232, "structure_is_from": "the Materials Project"}, {"formula": "Y5Mg13Cu5", "space_group": "Cmcm", "share_of_atoms": 0.182, "formation_energy_eV_per_atom": -0.157, "structure_is_from": "the Materials Project"}], "energy_above_that_mixture_meV_per_atom": 41}, "notes_on_the_results": {"notes": ["Another structure of this formula, one built by analogy with a form of CeMgCu₂, in space group P6_3/mmc, lies 21 meV per atom below the crystal. That structure has a formation energy of −0.195 eV per atom and 18.5 Å³ per atom, and is listed with 8 atoms in its primitive cell. On its own mesh of k-points, that structure's gap is zero in r²SCAN.", "The relaxed crystal is itself among the listed phases, one built by analogy with a form of YMgAu₂.", "No lower state came from starting with parallel or opposed spins."]}, "run_times": {"relaxation_and_ground_state": ["The learned potential PET-MAD, first guess at the structure, which DFT may not use (4 atoms): 12 s on 4 vCPUs (AMD EPYC).", "r²SCAN single point, 8 runs: from 4 s (4 atoms, 432 k-points, light settings) to 14 s (8 atoms, 256 k-points, spin-polarised, light settings) on 4 vCPUs (AMD EPYC), summing to 59 s.", "r²SCAN relaxation, 2 runs (4 atoms, 4 steps): 7 s (8×8×8 k-mesh) and 12 s (14×14×14 k-mesh) on 4 vCPUs (AMD EPYC).", "r²SCAN single point with band energies (4 atoms, 9×9×9 k-mesh, bands at 108 k-points): 9 s on 4 vCPUs (AMD EPYC).", "Together these used 6.6 vCPU-minutes."]}}